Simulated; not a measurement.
{"formula": "Y2GaAl2", "space_group": "C2/m", "property": "orbital make-up of the electronic states", "method": {"name": "r²SCAN, with Löwdin's projections of the states", "program": "our DFT code", "known_error": "In our tests on 61 crystals, our DFT code and VASP agreed within 0.05 eV on a centre and 1 point on a share nine times in ten, but another choice of orbitals often changes a share by 10 to 60% of itself, and typically moves a centre by 0.1 eV, or by 0.3 for an early metal's d and 0.7 for a metal's p."}, "notes": ["Our DFT code projects the states on free atoms' orbitals, made orthogonal by Löwdin's method, and our own script averages over energy, so counts and shares are approximate.", "A shell's centre is the mean energy of the middle 80% of its filled states, over all its element's atoms, and its marks are the means around their 10% and 90% points. Its count includes its share of the bonds, so a formally empty shell has one too.", "Energies are from the Fermi level, and states are counted down to −17 eV. A shell may have gaps between its marks, so its centre is a mean and needn't be a level. Weight in a distant band can pull a mark far out, and the centre too.", "Densities of states are of both spins, and are converged to about 5%, except beside narrow peaks and in dips. Those at the Fermi level are averaged over about 0.1 eV, so beside a steep edge they take in its tail.", "The rest of the states lies in shells that aren't named, such as most elements' outer s, or in no orbital, as between the atoms. Most metals' empty p shells aren't projected on, so their neighbours' counts and shares take in part of that weight.", "The d shell of Y is wide enough to take in part of the neighbours' states, so its weight in the filled states and at the Fermi level can be too high."], "caution": "The crystal's structure or ground state is in some doubt; see the notes after the results.", "structure": {"cell": {"a": 10.758, "b": 4.388, "c": 10.592, "beta": 116.98}, "sites": [["Y", "4i", 0.005, 0, 0.3266], ["Y", "4i", 0.184, 0, 0.1026], ["Ga", "4i", 0.2819, 0, 0.6634], ["Al", "4i", 0.3564, 0, 0.4383], ["Al", "4i", 0.4772, 0, 0.1134]], "relaxed_in": "r²SCAN", "starting_structure": "a calculated one from the Alexandria database"}, "values": {"filled_shells": {"Y 4d": {"electrons_per_atom": 2.1, "centre_eV": -1.78, "lower_mark_eV": -5.5, "upper_mark_eV": -0.3}, "Ga 4s": {"electrons_per_atom": 1.0, "centre_eV": -7.08, "lower_mark_eV": -9.0, "upper_mark_eV": -3.2}, "Ga 4p": {"electrons_per_atom": 2.4, "centre_eV": -2.95, "lower_mark_eV": -6.3, "upper_mark_eV": -0.9}, "Al 3p": {"electrons_per_atom": 2.2, "centre_eV": -2.48, "lower_mark_eV": -6.5, "upper_mark_eV": -0.7}}, "states_at_the_fermi_level_per_eV_per_atom": 0.51, "mean_states_per_eV_per_atom_in_ranges_from_the_fermi_level": {"−1.5 to 0 eV": 0.6, "−0.3 to 0 eV": 0.47, "0 to 0.3 eV": 0.62, "0 to 1.5 eV": 0.51}, "shares_at_the_fermi_level_percent": {"Y 4d": 64, "Al 3p": 18, "Ga 4p": 9, "Ga 4s": 1, "the rest": 7}, "states_at_the_fermi_level_per_eV_per_atom_of_its_element": {"Y 4d": 0.82, "Ga 4s": 0.021, "Ga 4p": 0.23, "Al 3p": 0.23}}, "ground_state": {"method": "r²SCAN", "program": "our DFT code", "energy_above_hull_meV_per_atom": 73, "magnetic_order": "ferromagnetic", "kind_of_order_is_decided_in_this_method": false}, "notes_on_the_results": {"notes": ["Within 1.5 eV of the Fermi level the density of states, per eV and atom and averaged over about 0.1 eV, is highest (0.72) at −0.95 eV. Within 1.5 eV of the Fermi level it is lowest (0.40) at +1.25 eV.", "The remaining notes are on the crystal's structure and ground state.", "The magnetic order is undecided, since the lowest states are too close to rank with confidence. DFT often gives a metal weak moments that the real one lacks, so this one's may not be real."]}, "run_times": {"this_property": ["Our DFT code, r²SCAN single point with density of states (10 atoms, 9×9×9 k-mesh, 17×17×17 k-mesh for the density of states, spin-polarised): 3.6 min on 16 vCPUs (AMD EPYC)."]}}